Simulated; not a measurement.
{"material": "TiAl(101) on Al-ended LiAlO₂(101) (γ-LiAlO₂ structure)", "family": "metal films on oxides and halides", "design": {"metal": "TiAl(101)", "substrate": "LiAlO2(101):Al"}, "interface": "TiAl(101) on Al-ended LiAlO₂(101) (γ-LiAlO₂ structure)", "metal_structure": "L1₀", "model": "A clean film on a clean face, at 0 K. It is strained to a common cell with at least six of its atoms to a layer, and never to a smaller one or a multiple of that, even where the two lattices match, so it usually meets the face at many different sites. The work of adhesion is the work to part them, or twice the metal's surface energy if that is less. The contact angle follows from it by the Young–Dupré equation.", "method": "r²SCAN+rVV10 with PAW at 450 eV, in the DFT code. The learned potential PET-MAD searched for the face's reconstruction and the film's placing, and DFT relaxed the lowest that it found, with the ceramic's lower half held and the film's outer layers rigid. There is no dipole correction. Each material's crystal and surface energy, and an insulator's band edges, were calculated once beforehand, and aren't among this design's timed runs.", "check_against_measurements": {"summary": "The work of adhesion was compared with published wetting, mostly read at second hand (Harding 1970, Ogino 1973, Li 1992, Gladkikh 2015, and others). Nearly all is of liquid drops, whose works were divided by 0.78, the median ratio of the liquids' measured tensions to the calculated surface energies. On 46 pairs, changes were 0.73 J/m² off, against 0.84 for predicting none, but changes of substrate alone were no better than predicting none, and Fe, Co and Ni on silica came out about 1 J/m² too low. So the least change is supported only for a change of metal. A single contact angle, fitted to all pairs, does better, at 0.60. Pairs that reacted in the laboratory were left out, though some are allowed here, such as Ti on MgO. The angle was not scored, and the height and the barrier are unchecked. Three pairs that were found later, on Y₂O₃ and BaTiO₃, were missed by 0.4 to 0.6 J/m², and leave those figures nearly as they are. Only 16 of the listed crystals were compared, so the rest are unchecked, as are films of Sb, Bi and compounds.", "properties": {"work of adhesion": {"bar": "missed, with an error in a change of 0.73 J/m² where at most 0.45 was allowed, and 73% of signs right where 80% were needed", "least_change_taken_as_resolved": "0.8 J/m²"}}, "failed": {"a work of adhesion's change between two substrates": "an error in a change of 0.68 J/m², against a bar of 0.45 and 0.60 for predicting no change"}}, "warnings": ["This face's ending names its highest atoms, or an ionic crystal's highest cation, which needn't make up its whole outer plane.", "The film is perfectly ordered, and none of its elements is let gather at a face. Its contact angle is only formal."], "work_of_adhesion_J_per_m2": 2.01, "work_to_part_J_per_m2": 2.01, "work_to_part_before_sides_relax_J_per_m2": 3.35, "work_to_part_by_PET_MAD_J_per_m2": 1.62, "given_back_as_sides_relax_J_per_m2": {"film": 0.32, "ceramic": 1.02}, "contact_angle_degrees": 91, "metal_surface_energy_J_per_m2": 2.05, "ceramic_surface_energy_mean_of_both_faces_J_per_m2": 1.73, "first_layer_above_highest_ceramic_atom_angstrom": 1.9, "first_layer_to_nearest_ceramic_atom": {"Al–O": {"least_angstrom": 1.89, "mean_angstrom": 2.93, "film_atoms": 3, "film_atoms_near_the_least": 1, "near_means_within_angstrom": 0.35}, "Al–Al": {"least_angstrom": 2.74, "mean_angstrom": 2.87, "film_atoms": 3, "film_atoms_near_the_least": 2, "near_means_within_angstrom": 0.35}, "Al–Li": {"least_angstrom": 4.61, "mean_angstrom": 4.68, "film_atoms": 3, "film_atoms_near_the_least": 3, "near_means_within_angstrom": 0.35}, "Ti–O": {"least_angstrom": 1.93, "mean_angstrom": 2.53, "film_atoms": 3, "film_atoms_near_the_least": 2, "near_means_within_angstrom": 0.35}, "Ti–Al": {"least_angstrom": 2.69, "mean_angstrom": 2.8, "film_atoms": 3, "film_atoms_near_the_least": 3, "near_means_within_angstrom": 0.35}, "Ti–Li": {"least_angstrom": 4.0, "mean_angstrom": 4.55, "film_atoms": 3, "film_atoms_near_the_least": 1, "near_means_within_angstrom": 0.35}}, "in_the_top_angstrom_of_a_cell_of_the_bare_face": "3 O and 1 Al", "area_angstrom2": 41.6, "film_principal_strains": [0.0426, -0.0401], "angle_as_laid_between_film_shortest_in_plane_bond_and_face_shortest_repeat_degrees": 90.0, "k_mesh": [5, 3, 1], "electron_barrier_with_HSE06_edges_eV": 2.62, "ceramic_HSE06_gap_on_its_mesh_eV": 6.59, "barrier_range_over_the_middle_atoms_eV": 0.59, "barrier_definition": "The bulk's HSE06 conduction edge, lined up on the electrostatic potential at the slab's middle atoms, less the slab's r²SCAN+rVV10 Fermi level. The range is the span of those atoms' line-ups. That span is between single sites of a thin, relaxed slab, and isn't the mean's error. In 173 test designs the innermost atoms alone moved the mean by at most about 0.25 eV.", "bulk_HSE06_and_r2SCAN_edges_seconds_on_16_CPUs": 29, "crystals": ["LiAlO₂ is indexed in P41212, with a = 5.143 Å, c = 6.233 Å, as DFT relaxed it. It started from the Crystallography Open Database's entry 4002659, which PET-MAD relaxed first.", "TiAl is indexed in P4/mmm, with a = 2.806 Å, c = 4.057 Å, as DFT relaxed it. It started from the Materials Project's entry mp-1953, which PET-MAD relaxed first."], "structure_relaxed_by_PET_MAD": {"cell_angstrom": [[0.0, -5.143, 0.0], [8.081, 0.0, 0.0], [0.0, 0.0, 31.505]], "elements": ["O", "Al", "O", "O", "Al", "Al", "O", "O", "Al", "O", "Li", "O", "Li", "Li", "O", "Li", "O", "Al", "O", "O", "Al", "Al", "O", "O", "Al", "O", "Li", "O", "Li", "Li", "O", "Li", "O", "Al", "O", "O", "Al", "Al", "O", "O", "Al", "O", "Li", "O", "Li", "Li", "O", "Li", "Ti", "Ti", "Ti", "Al", "Al", "Al", "Ti", "Ti", "Ti", "Al", "Al", "Al", "Ti", "Ti", "Ti", "Al", "Al", "Al", "Ti", "Ti", "Ti", "Al", "Al", "Al"], "positions_angstrom": [[3.022, -1.345, 17.077], [1.33, -0.802, 16.912], [1.496, -4.168, 16.773], [5.697, -0.919, 16.616], [5.95, -4.265, 16.52], [4.27, -1.754, 15.921], [4.585, -3.45, 15.823], [0.703, -1.641, 15.511], [0.719, -3.401, 15.397], [7.196, -4.106, 15.262], [7.156, -0.919, 14.929], [3.732, -1.091, 14.403], [3.513, -4.225, 14.455], [1.936, -1.61, 13.897], [1.715, -3.651, 13.962], [6.336, -3.523, 13.508], [6.353, -1.478, 13.282], [4.73, -0.89, 12.967], [4.71, -4.283, 12.787], [0.961, -0.855, 12.436], [1.162, -4.243, 12.396], [7.555, -1.675, 11.99], [7.747, -3.429, 11.986], [4.005, -1.716, 11.609], [4.003, -3.472, 11.402], [2.381, -4.076, 11.124], [2.348, -0.959, 10.96], [6.989, -1.081, 10.438], [6.842, -4.16, 10.406], [5.18, -1.602, 9.969], [5.033, -3.651, 9.987], [1.597, -3.51, 9.478], [1.565, -1.52, 9.306], [8.032, -0.891, 9.026], [8.052, -4.273, 8.824], [4.24, -0.852, 8.418], [4.511, -4.228, 8.41], [2.741, -1.69, 7.976], [3.009, -3.438, 7.983], [7.33, -1.665, 7.586], [7.399, -3.447, 7.369], [5.776, -4.098, 7.212], [5.678, -0.898, 7.146], [2.056, -1.148, 6.477], [2.047, -4.483, 6.793], [1.503, -2.562, 5.5], [0.414, -3.87, 6.081], [0.271, -0.589, 6.254], [5.781, -6.373, 18.659], [8.368, -6.474, 19.367], [11.098, -6.477, 18.994], [4.334, -3.882, 19.131], [7.021, -3.85, 19.056], [9.68, -3.861, 18.691], [5.673, -2.81, 21.35], [8.377, -2.99, 21.397], [11.062, -2.908, 21.383], [4.351, -5.44, 21.326], [6.981, -5.451, 21.385], [9.76, -5.486, 21.41], [5.678, -4.493, 23.697], [8.371, -4.493, 23.697], [11.065, -4.493, 23.697], [4.331, -7.064, 23.697], [7.024, -7.064, 23.697], [9.718, -7.064, 23.697], [5.678, -6.157, 26.005], [8.371, -6.157, 26.005], [11.065, -6.157, 26.005], [4.331, -3.586, 26.005], [7.024, -3.586, 26.005], [9.718, -3.586, 26.005]]}, "structure_relaxed_by_DFT": {"cell_angstrom": [[0.0, -5.143, 0.0], [8.081, 0.0, 0.0], [0.0, 0.0, 31.505]], "elements": ["O", "Al", "O", "O", "Al", "Al", "O", "O", "Al", "O", "Li", "O", "Li", "Li", "O", "Li", "O", "Al", "O", "O", "Al", "Al", "O", "O", "Al", "O", "Li", "O", "Li", "Li", "O", "Li", "O", "Al", "O", "O", "Al", "Al", "O", "O", "Al", "O", "Li", "O", "Li", "Li", "O", "Li", "Ti", "Ti", "Ti", "Al", "Al", "Al", "Ti", "Ti", "Ti", "Al", "Al", "Al", "Ti", "Ti", "Ti", "Al", "Al", "Al", "Ti", "Ti", "Ti", "Al", "Al", "Al"], "positions_angstrom": [[3.062, -1.379, 17.054], [1.372, -0.835, 16.907], [1.528, -4.188, 16.749], [5.716, -0.891, 16.608], [5.989, -4.238, 16.523], [4.306, -1.736, 15.893], [4.645, -3.425, 15.773], [0.729, -1.646, 15.496], [0.742, -3.407, 15.382], [7.225, -4.118, 15.241], [7.177, -0.91, 14.925], [3.742, -1.072, 14.39], [3.539, -4.216, 14.45], [1.948, -1.609, 13.89], [1.738, -3.646, 13.947], [6.329, -3.513, 13.536], [6.358, -1.479, 13.282], [4.739, -0.884, 12.956], [4.722, -4.277, 12.778], [0.968, -0.857, 12.425], [1.164, -4.244, 12.396], [7.559, -1.678, 11.992], [7.75, -3.431, 11.98], [4.01, -1.712, 11.598], [4.003, -3.472, 11.402], [2.381, -4.076, 11.124], [2.348, -0.959, 10.96], [6.989, -1.081, 10.438], [6.842, -4.16, 10.406], [5.18, -1.602, 9.969], [5.033, -3.651, 9.987], [1.597, -3.51, 9.478], [1.565, -1.52, 9.306], [8.032, -0.891, 9.026], [8.052, -4.273, 8.824], [4.24, -0.852, 8.418], [4.511, -4.228, 8.41], [2.741, -1.69, 7.976], [3.009, -3.438, 7.983], [7.33, -1.665, 7.586], [7.399, -3.447, 7.369], [5.776, -4.098, 7.212], [5.678, -0.898, 7.146], [2.056, -1.148, 6.477], [2.047, -4.483, 6.793], [1.503, -2.562, 5.5], [0.414, -3.87, 6.081], [0.271, -0.589, 6.254], [5.751, -6.355, 18.645], [8.353, -6.431, 19.332], [11.104, -6.425, 18.981], [4.328, -3.87, 19.126], [6.978, -3.808, 19.039], [9.655, -3.818, 18.6], [5.638, -2.79, 21.348], [8.343, -2.995, 21.358], [11.032, -2.918, 21.342], [4.328, -5.432, 21.317], [6.956, -5.441, 21.353], [9.731, -5.488, 21.399], [5.654, -4.516, 23.663], [8.347, -4.516, 23.663], [11.041, -4.516, 23.663], [4.307, -7.088, 23.663], [7.001, -7.088, 23.663], [9.694, -7.088, 23.663], [5.654, -6.18, 25.971], [8.347, -6.18, 25.971], [11.041, -6.18, 25.971], [4.307, -3.609, 25.971], [7.001, -3.609, 25.971], [9.694, -3.609, 25.971]]}, "run_times": ["search of a film's placings with PET-MAD (72 atoms): 70 s on 16 vCPUs (AMD EPYC).", "r²SCAN+rVV10 relaxation of a slab, 5 runs (24 to 72 atoms): 18 to 133 s each on 16 vCPUs (AMD EPYC, Intel Xeon).", "r²SCAN+rVV10 levels of a slab (72 atoms): 24 s on 16 vCPUs (AMD EPYC)."]}